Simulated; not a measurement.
{"formula": "Hf3Zr2Sb2", "space_group": "C2/m", "property": "orbital make-up of the electronic states", "method": {"name": "r²SCAN, with Löwdin's projections of the states", "program": "our DFT code", "known_error": "In our tests on 61 crystals, our DFT code and VASP agreed within 0.05 eV on a centre and 1 point on a share nine times in ten, but another choice of orbitals often changes a share by 10 to 60% of itself, and typically moves a centre by 0.1 eV, or by 0.3 for an early metal's d and 0.7 for a metal's p."}, "notes": ["Our DFT code projects the states on free atoms' orbitals, made orthogonal by Löwdin's method, and our own script averages over energy, so counts and shares are approximate.", "A shell's centre is the mean energy of the middle 80% of its filled states, over all its element's atoms, and its marks are the means around their 10% and 90% points. Its count includes its share of the bonds, so a formally empty shell has one too.", "Energies are from the Fermi level, and states are counted down to −17 eV. A shell may have gaps between its marks, so its centre is a mean and needn't be a level. Weight in a distant band can pull a mark far out, and the centre too.", "Densities of states are of both spins, and are converged to about 5%, except beside narrow peaks and in dips. Those at the Fermi level are averaged over about 0.1 eV, so beside a steep edge they take in its tail.", "The rest of the states lies in shells that aren't named, such as most elements' outer s, or in no orbital, as between the atoms. Most metals' empty p shells aren't projected on, so their neighbours' counts and shares take in part of that weight.", "These states are calculated without spin–orbit coupling, which would split Hf 5d and Sb 5p."], "structure": {"cell": {"a": 10.831, "b": 4.001, "c": 7.638, "beta": 106.48}, "sites": [["Hf", "2a", 0, 0, 0], ["Hf", "4i", 0.1248, 0, 0.4481], ["Zr", "4i", 0.393, 0, 0.2432], ["Sb", "4i", 0.323, 0, 0.809]], "relaxed_in": "r²SCAN", "starting_structure": "a calculated one from the Alexandria database"}, "values": {"filled_shells": {"Hf 5d": {"electrons_per_atom": 3.1, "centre_eV": -1.75, "lower_mark_eV": -5.4, "upper_mark_eV": -0.3}, "Zr 4d": {"electrons_per_atom": 3.2, "centre_eV": -1.51, "lower_mark_eV": -4.5, "upper_mark_eV": -0.3}, "Sb 5s": {"electrons_per_atom": 1.4, "centre_eV": -10.38, "lower_mark_eV": -11.1, "upper_mark_eV": -7.9}, "Sb 5p": {"electrons_per_atom": 3.6, "centre_eV": -3.74, "lower_mark_eV": -5.4, "upper_mark_eV": -1.7}}, "states_at_the_fermi_level_per_eV_per_atom": 0.74, "mean_states_per_eV_per_atom_in_ranges_from_the_fermi_level": {"−1.5 to 0 eV": 0.96, "−0.3 to 0 eV": 0.85, "0 to 0.3 eV": 0.65, "0 to 1.5 eV": 0.61}, "shares_at_the_fermi_level_percent": {"Hf 5d": 54, "Zr 4d": 36, "Sb 5p": 3, "the rest": 6}, "states_at_the_fermi_level_per_eV_per_atom_of_its_element": {"Hf 5d": 0.94, "Zr 4d": 0.92, "Sb 5s": 0.01, "Sb 5p": 0.089}}, "ground_state": {"method": "r²SCAN", "program": "our DFT code", "energy_above_hull_meV_per_atom": 95, "magnetic_order": "none"}, "notes_on_the_results": {"notes": ["Within 1.5 eV of the Fermi level the density of states, per eV and atom and averaged over about 0.1 eV, is highest (1.20) at −0.40 eV. It stays above half of that from −1.98 to +0.23 eV, which reaches beyond those 1.5 eV. Within 1.5 eV of the Fermi level it is lowest (0.40) at +0.55 eV."]}, "run_times": {"this_property": ["Our DFT code, r²SCAN single point with density of states (7 atoms, 500 k-points, 2,916-point k-mesh for the density of states): 34 s on 16 vCPUs (AMD EPYC)."]}}